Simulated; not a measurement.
{"material": "amorphous Si₀.₇Ta₀.₃O₂.₁₅ on Ge", "family": "amorphous insulators on silicon, germanium and other cubic channels", "design": {"channel": "Ge", "host": "Si", "guest": "Ta", "share": 0.3, "nitrogen": 0}, "what": "one periodic stack of amorphous Si₀.₇Ta₀.₃O₂.₁₅ and Ge(001), with two interfaces", "formula": "Ta12Ge88O102Si28", "method": "A stack is periodic, with two abrupt interfaces on Ge(001), and has no native oxide, interlayer, hydrogen or fixed charge. The insulator has just enough extra anions to take the electrons of the faces' cut bonds. The insulator was melted and quenched between the faces by the learned potential PET-MAD, with every mass set to 25 u, under restraints that keep the channel whole, its back bonds free of anions, the anions apart and the film unpolarised. Then r²SCAN relaxed it for up to about eight steps at one k-point, with the channel's inner planes held, and lined up the two sides by the potentials at their atoms. The insulator's edges are medians over 6 cells of the glass alone, which PET-MAD quenched and r²SCAN relaxed. They are from PBE0 with 1/ε∞ of exact exchange, in one snapshot of PET-MAD's zero-point and 300 K vibrations. The channel's edges are HSE06's at r²SCAN's lattice, with the valence edge raised as spin–orbit coupling raises r²SCAN's. The code is our DFT code, but for the channel's lattice and spin–orbit shift and the glass's ε∞, which are VASP's.", "check_against_measurements": {"summary": "This method failed its check, against internal photoemission from one group on 12 channels and photoemission from seven groups on silicon. Between channels, a change in the insulator's conduction edge over the channel's valence edge was 0.68 eV off (root mean square), where 0.5 was allowed and predicting no change gives 0.70. A change of insulator was 0.69 eV off for electrons, against 0.64, and 0.87 for holes, against 0.92. Without silica, both were about twice as far off as predicting no change. Against internal photoemission, the conduction edges of insulators other than silica lay 0.5 eV too low on silicon, on average, and 0.5 eV too high on germanium. Barriers for holes were 0.7 eV too high on average, and Al₂O₃'s and HfO₂'s on silicon 0.9 to 2.3 eV too high. Nine of the alloy channels weren't compared, SiGe among them. The channel's gap, which the barrier for electrons subtracts, is unchecked, as are the density, the permittivity and the bonds.", "properties": {}}, "caveats": ["The potential feels no long-range field, and it sets where the ions near the interface end up, and so the interface's dipole. Melting eight pairs again in r²SCAN moved their mean barriers by up to 0.7 eV, and the standard errors leave that out.", "A stack has a gap if r²SCAN gives it over 0.3 eV at its one k-point. The others are averaged in, and the mean is unsound if they are the majority.", "By our own rule, a cell is partly crystallised if its cations' strongest Bragg peak is over half a perfect crystal's. Glassy ones have 0.15 to 0.4 of it, and some lie between.", "The hybrid's gaps of these glasses can miss those of real films by about 2 eV either way. Silica's is 9.9 eV against a measured 8.9 (Afanas'ev and Stesmans, 2000)."], "this_stack": {"electron_barrier_ev": 2.224, "hole_barrier_ev": 5.189, "r2scan_gap_at_one_k_point_ev": 0.841}, "mean_of_all_stacks": {"electron_barrier_ev": 2.737, "hole_barrier_ev": 4.68, "percent_with_a_gap": 90.0}, "partly_crystallised": false, "strongest_bragg_peak_of_the_cations": 0.182, "mean_atom_of_the_channel_faces": {"bonds_to_insulator_anions": 2.062, "bonds_to_insulator_cations": 0.0, "bonds_along_the_face": 0.0, "share_with_under_four_bonds": 0.0}, "largest_force_left_ev_angstrom": 0.113, "quench_ps": 13.8, "structure_from_learned_potential": {"lattice_angstrom": [[11.361, 0.0, 0.0], [0.0, 11.361, 0.0], [0.0, 0.0, 32.077]], "sites_fractional": [["Ge", 0.0335, 0.9864, 0.457], ["Ge", 0.2734, 0.2635, 0.4506], ["Ge", 0.0351, 0.491, 0.4434], ["Ge", 0.2294, 0.7157, 0.4474], ["Ge", 0.5557, 0.0201, 0.4341], ["Ge", 0.7378, 0.2479, 0.4376], ["Ge", 0.4975, 0.466, 0.4442], ["Ge", 0.7488, 0.7391, 0.4336], ["Ge", 0.14, 0.3583, 0.3979], ["Ge", 0.3795, 0.1195, 0.4041], ["Ge", 0.1283, 0.8645, 0.4023], ["Ge", 0.386, 0.6209, 0.4043], ["Ge", 0.6218, 0.3683, 0.3917], ["Ge", 0.8924, 0.1179, 0.407], ["Ge", 0.6349, 0.8685, 0.3881], ["Ge", 0.8901, 0.6109, 0.3994], ["Ge", 0.0004, 0.2454, 0.3566], ["Ge", 0.2508, 0.9977, 0.3581], ["Ge", 0.0014, 0.748, 0.3553], ["Ge", 0.2562, 0.5009, 0.3565], ["Ge", 0.491, 0.2427, 0.3533], ["Ge", 0.7649, 0.0075, 0.3544], ["Ge", 0.4932, 0.7463, 0.3536], ["Ge", 0.7526, 0.5006, 0.3543], ["Ge", 0.125, 0.125, 0.3099], ["Ge", 0.375, 0.375, 0.3099], ["Ge", 0.125, 0.625, 0.3099], ["Ge", 0.375, 0.875, 0.3099], ["Ge", 0.625, 0.125, 0.3099], ["Ge", 0.875, 0.375, 0.3099], ["Ge", 0.625, 0.625, 0.3099], ["Ge", 0.875, 0.875, 0.3099], ["Ge", 0.0, 0.0, 0.2656], ["Ge", 0.25, 0.25, 0.2656], ["Ge", 0.0, 0.5, 0.2656], ["Ge", 0.25, 0.75, 0.2656], ["Ge", 0.5, 0.0, 0.2656], ["Ge", 0.75, 0.25, 0.2656], ["Ge", 0.5, 0.5, 0.2656], ["Ge", 0.75, 0.75, 0.2656], ["Ge", 0.125, 0.375, 0.2214], ["Ge", 0.375, 0.125, 0.2214], ["Ge", 0.125, 0.875, 0.2214], ["Ge", 0.375, 0.625, 0.2214], ["Ge", 0.625, 0.375, 0.2214], ["Ge", 0.875, 0.125, 0.2214], ["Ge", 0.625, 0.875, 0.2214], ["Ge", 0.875, 0.625, 0.2214], ["Ge", 0.0, 0.25, 0.1771], ["Ge", 0.25, 0.0, 0.1771], ["Ge", 0.0, 0.75, 0.1771], ["Ge", 0.25, 0.5, 0.1771], ["Ge", 0.5, 0.25, 0.1771], ["Ge", 0.75, 0.0, 0.1771], ["Ge", 0.5, 0.75, 0.1771], ["Ge", 0.75, 0.5, 0.1771], ["Ge", 0.125, 0.125, 0.1328], ["Ge", 0.375, 0.375, 0.1328], ["Ge", 0.125, 0.625, 0.1328], ["Ge", 0.375, 0.875, 0.1328], ["Ge", 0.625, 0.125, 0.1328], ["Ge", 0.875, 0.375, 0.1328], ["Ge", 0.625, 0.625, 0.1328], ["Ge", 0.875, 0.875, 0.1328], ["Ge", 0.9992, 0.0037, 0.0878], ["Ge", 0.252, 0.2519, 0.0881], ["Ge", 0.9934, 0.5031, 0.0884], ["Ge", 0.2391, 0.7641, 0.0872], ["Ge", 0.5023, 0.9972, 0.0897], ["Ge", 0.7476, 0.2575, 0.0883], ["Ge", 0.4906, 0.511, 0.087], ["Ge", 0.7514, 0.7521, 0.0868], ["Ge", 0.1282, 0.3878, 0.0469], ["Ge", 0.3714, 0.1124, 0.0464], ["Ge", 0.0935, 0.8631, 0.0393], ["Ge", 0.3723, 0.6501, 0.0424], ["Ge", 0.6103, 0.3762, 0.0459], ["Ge", 0.8824, 0.1423, 0.0449], ["Ge", 0.6363, 0.887, 0.0442], ["Ge", 0.861, 0.6171, 0.0411], ["Ge", 0.0304, 0.2479, 0.0011], ["Ge", 0.2172, 0.0183, 0.0036], ["Ge", 0.9833, 0.6607, 0.981], ["Ge", 0.2264, 0.5363, 0.0035], ["Ge", 0.5141, 0.2224, 0.0061], ["Ge", 0.7388, 0.04, 0.0026], ["Ge", 0.4963, 0.7916, 0.9977], ["Ge", 0.7275, 0.4886, 0.9967], ["O", 0.6797, 0.5945, 0.5541], ["Ta", 0.9704, 0.0118, 0.8436], ["O", 0.8922, 0.5399, 0.8244], ["O", 0.8035, 0.4878, 0.6999], ["Si", 0.7865, 0.8335, 0.7845], ["Ta", 0.2192, 0.1075, 0.536], ["O", 0.2471, 0.7286, 0.5828], ["O", 0.6034, 0.147, 0.6993], ["O", 0.2634, 0.0499, 0.7522], ["Si", 0.9956, 0.2009, 0.5959], ["O", 0.0226, 0.3437, 0.8359], ["O", 0.3632, 0.3908, 0.4497], ["O", 0.7096, 0.1583, 0.7829], ["O", 0.8307, 0.3822, 0.9785], ["O", 0.9074, 0.9259, 0.888], ["O", 0.862, 0.1893, 0.5812], ["Ta", 0.1481, 0.2411, 0.8468], ["Si", 0.3205, 0.2278, 0.6328], ["O", 0.5893, 0.4732, 0.7323], ["O", 0.2918, 0.8139, 0.6612], ["O", 0.2865, 0.1615, 0.5907], ["O", 0.4169, 0.9903, 0.6973], ["O", 0.8162, 0.9844, 0.9586], ["Si", 0.5749, 0.6014, 0.9243], ["Si", 0.7491, 0.2054, 0.8293], ["O", 0.7892, 0.025, 0.5257], ["Si", 0.3837, 0.7196, 0.7804], ["O", 0.55, 0.699, 0.9589], ["O", 0.7154, 0.9179, 0.7505], ["O", 0.0716, 0.1318, 0.5618], ["O", 0.4725, 0.0806, 0.9044], ["O", 0.9486, 0.9321, 0.6815], ["O", 0.0156, 0.3006, 0.9486], ["Ta", 0.5, 0.9633, 0.5317], ["Ta", 0.1253, 0.4617, 0.6278], ["O", 0.679, 0.5223, 0.9447], ["O", 0.8745, 0.4045, 0.894], ["O", 0.4217, 0.8324, 0.5512], ["O", 0.0968, 0.1044, 0.8762], ["O", 0.6811, 0.153, 0.6265], ["O", 0.4822, 0.7553, 0.8147], ["Ta", 0.7612, 0.058, 0.5845], ["Si", 0.5198, 0.4965, 0.775], ["O", 0.2546, 0.3576, 0.6326], ["Ta", 0.7193, 0.5026, 0.5061], ["O", 0.4731, 0.3715, 0.7933], ["O", 0.0746, 0.7978, 0.6298], ["O", 0.0424, 0.697, 0.8055], ["O", 0.6881, 0.6277, 0.4655], ["Si", 0.9251, 0.4094, 0.9412], ["O", 0.9755, 0.9076, 0.5014], ["O", 0.0288, 0.4063, 0.4914], ["Si", 0.7351, 0.7125, 0.5734], ["Ta", 0.3673, 0.3829, 0.9226], ["O", 0.4626, 0.2399, 0.6385], ["O", 0.7912, 0.8714, 0.4598], ["O", 0.0647, 0.0934, 0.7196], ["Ta", 0.9108, 0.7966, 0.6465], ["O", 0.7863, 0.3403, 0.8232], ["O", 0.0769, 0.0998, 0.8003], ["O", 0.1141, 0.8877, 0.8449], ["O", 0.8661, 0.1375, 0.8441], ["Ta", 0.7145, 0.0776, 0.733], ["O", 0.0066, 0.1445, 0.6429], ["O", 0.2183, 0.9403, 0.5491], ["O", 0.0207, 0.4473, 0.6731], ["O", 0.9109, 0.7694, 0.9511], ["O", 0.6091, 0.6645, 0.8807], ["Si", 0.9384, 0.6198, 0.7859], ["Si", 0.6005, 0.6912, 0.8315], ["O", 0.431, 0.295, 0.9654], ["O", 0.5477, 0.9223, 0.4782], ["O", 0.0559, 0.9487, 0.945], ["O", 0.5588, 0.4584, 0.495], ["Si", 0.6338, 0.7352, 0.6541], ["O", 0.0326, 0.3388, 0.5943], ["O", 0.633, 0.7619, 0.6045], ["Si", 0.3999, 0.8482, 0.6919], ["O", 0.2734, 0.9988, 0.9488], ["O", 0.4666, 0.3026, 0.8822], ["O", 0.981, 0.5354, 0.7484], ["O", 0.9513, 0.6656, 0.6815], ["O", 0.0709, 0.5458, 0.58], ["O", 0.1994, 0.602, 0.6467], ["O", 0.1498, 0.1533, 0.992], ["Si", 0.2033, 0.7393, 0.6306], ["O", 0.7664, 0.8044, 0.5365], ["O", 0.1078, 0.8911, 0.7647], ["O", 0.7722, 0.368, 0.471], ["Si", 0.9711, 0.0696, 0.6833], ["Ta", 0.9637, 0.4733, 0.54], ["Si", 0.3451, 0.1027, 0.7153], ["Si", 0.4041, 0.9722, 0.926], ["O", 0.1259, 0.607, 0.4618], ["O", 0.3446, 0.8944, 0.8894], ["O", 0.8413, 0.9404, 0.6101], ["O", 0.2789, 0.1637, 0.6764], ["O", 0.2338, 0.3157, 0.8879], ["O", 0.6361, 0.1388, 0.458], ["O", 0.7019, 0.7883, 0.8214], ["O", 0.2636, 0.2627, 0.8044], ["O", 0.8873, 0.5867, 0.5094], ["Si", 0.8326, 0.8995, 0.5072], ["O", 0.4057, 0.5819, 0.7685], ["O", 0.6088, 0.5653, 0.8069], ["O", 0.6242, 0.5937, 0.663], ["O", 0.7536, 0.7888, 0.673], ["O", 0.2661, 0.7612, 0.4982], ["O", 0.4784, 0.9168, 0.9636], ["Si", 0.134, 0.8023, 0.8032], ["O", 0.1345, 0.662, 0.9944], ["O", 0.5992, 0.0112, 0.5736], ["O", 0.3933, 0.0768, 0.5215], ["O", 0.1648, 0.746, 0.9153], ["Si", 0.5956, 0.2282, 0.6549], ["Si", 0.2789, 0.8134, 0.5444], ["Si", 0.6646, 0.4803, 0.6895], ["O", 0.887, 0.9234, 0.8023], ["O", 0.4164, 0.202, 0.7423], ["Si", 0.5096, 0.1746, 0.8688], ["O", 0.3819, 0.7965, 0.7385], ["O", 0.8542, 0.6976, 0.601], ["O", 0.2561, 0.4665, 0.9553], ["O", 0.5213, 0.7987, 0.6742], ["Si", 0.1257, 0.0324, 0.7588], ["O", 0.818, 0.4094, 0.5499], ["O", 0.6512, 0.174, 0.8631], ["Si", 0.9205, 0.9067, 0.9388], ["Ta", 0.1767, 0.8932, 0.9043], ["O", 0.247, 0.2505, 0.5045], ["O", 0.9813, 0.5383, 0.947], ["Si", 0.9364, 0.536, 0.7001], ["O", 0.8438, 0.7136, 0.7665], ["Si", 0.402, 0.2479, 0.79], ["O", 0.4595, 0.5192, 0.9153], ["O", 0.6437, 0.358, 0.6651], ["O", 0.6291, 0.1381, 0.9821], ["Si", 0.8951, 0.4107, 0.8447], ["O", 0.4551, 0.1504, 0.8224], ["O", 0.1492, 0.0642, 0.48], ["O", 0.2608, 0.7437, 0.8038], ["O", 0.8471, 0.1224, 0.705]]}, "structure_after_r2scan": {"lattice_angstrom": [[11.361, 0.0, 0.0], [0.0, 11.361, 0.0], [0.0, 0.0, 32.077]], "sites_fractional": [["Ge", 0.0213, 0.9828, 0.4542], ["Ge", 0.2674, 0.265, 0.4485], ["Ge", 0.0333, 0.4938, 0.4403], ["Ge", 0.2266, 0.7163, 0.4461], ["Ge", 0.5503, 0.0187, 0.4328], ["Ge", 0.7325, 0.2439, 0.4361], ["Ge", 0.4894, 0.4632, 0.4414], ["Ge", 0.7445, 0.7396, 0.4323], ["Ge", 0.1362, 0.3583, 0.3964], ["Ge", 0.3755, 0.1188, 0.4045], ["Ge", 0.1252, 0.8634, 0.4018], ["Ge", 0.3834, 0.622, 0.4042], ["Ge", 0.6188, 0.3661, 0.3908], ["Ge", 0.8883, 0.1165, 0.4072], ["Ge", 0.6315, 0.8685, 0.3874], ["Ge", 0.8869, 0.6131, 0.3993], ["Ge", 0.9972, 0.2431, 0.3555], ["Ge", 0.2488, 0.9971, 0.3573], ["Ge", 0.0003, 0.7468, 0.3543], ["Ge", 0.2553, 0.5008, 0.3557], ["Ge", 0.4882, 0.24, 0.3526], ["Ge", 0.7632, 0.0064, 0.3539], ["Ge", 0.4913, 0.745, 0.3528], ["Ge", 0.7508, 0.5001, 0.3538], ["Ge", 0.125, 0.125, 0.3099], ["Ge", 0.375, 0.375, 0.3099], ["Ge", 0.125, 0.625, 0.3099], ["Ge", 0.375, 0.875, 0.3099], ["Ge", 0.625, 0.125, 0.3099], ["Ge", 0.875, 0.375, 0.3099], ["Ge", 0.625, 0.625, 0.3099], ["Ge", 0.875, 0.875, 0.3099], ["Ge", 0.0, 0.0, 0.2656], ["Ge", 0.25, 0.25, 0.2656], ["Ge", 0.0, 0.5, 0.2656], ["Ge", 0.25, 0.75, 0.2656], ["Ge", 0.5, 0.0, 0.2656], ["Ge", 0.75, 0.25, 0.2656], ["Ge", 0.5, 0.5, 0.2656], ["Ge", 0.75, 0.75, 0.2656], ["Ge", 0.125, 0.375, 0.2214], ["Ge", 0.375, 0.125, 0.2214], ["Ge", 0.125, 0.875, 0.2214], ["Ge", 0.375, 0.625, 0.2214], ["Ge", 0.625, 0.375, 0.2214], ["Ge", 0.875, 0.125, 0.2214], ["Ge", 0.625, 0.875, 0.2214], ["Ge", 0.875, 0.625, 0.2214], ["Ge", 0.0, 0.25, 0.1771], ["Ge", 0.25, 0.0, 0.1771], ["Ge", 0.0, 0.75, 0.1771], ["Ge", 0.25, 0.5, 0.1771], ["Ge", 0.5, 0.25, 0.1771], ["Ge", 0.75, 0.0, 0.1771], ["Ge", 0.5, 0.75, 0.1771], ["Ge", 0.75, 0.5, 0.1771], ["Ge", 0.125, 0.125, 0.1328], ["Ge", 0.375, 0.375, 0.1328], ["Ge", 0.125, 0.625, 0.1328], ["Ge", 0.375, 0.875, 0.1328], ["Ge", 0.625, 0.125, 0.1328], ["Ge", 0.875, 0.375, 0.1328], ["Ge", 0.625, 0.625, 0.1328], ["Ge", 0.875, 0.875, 0.1328], ["Ge", 0.9989, 0.0039, 0.0878], ["Ge", 0.2531, 0.2495, 0.0876], ["Ge", 0.9962, 0.4984, 0.0886], ["Ge", 0.2354, 0.7648, 0.0879], ["Ge", 0.502, 0.9946, 0.089], ["Ge", 0.7455, 0.2597, 0.0882], ["Ge", 0.4894, 0.511, 0.0879], ["Ge", 0.7525, 0.7496, 0.0878], ["Ge", 0.1273, 0.381, 0.0445], ["Ge", 0.3676, 0.1056, 0.0445], ["Ge", 0.0862, 0.8573, 0.0396], ["Ge", 0.368, 0.6492, 0.044], ["Ge", 0.6024, 0.3738, 0.045], ["Ge", 0.8787, 0.1408, 0.0453], ["Ge", 0.6357, 0.8787, 0.0434], ["Ge", 0.8613, 0.6126, 0.0431], ["Ge", 0.0277, 0.2374, 0.9999], ["Ge", 0.2098, 0.008, 0.003], ["Ge", 0.9817, 0.6561, 0.9835], ["Ge", 0.2261, 0.5352, 0.0036], ["Ge", 0.5143, 0.2122, 0.0053], ["Ge", 0.7391, 0.0321, 0.0037], ["Ge", 0.4927, 0.782, 0.9978], ["Ge", 0.7237, 0.4897, 0.999], ["O", 0.6704, 0.5893, 0.552], ["Ta", 0.957, 0.0079, 0.8457], ["O", 0.8707, 0.536, 0.8233], ["O", 0.7856, 0.4827, 0.6963], ["Si", 0.7717, 0.8307, 0.7854], ["Ta", 0.2, 0.1079, 0.5333], ["O", 0.2309, 0.7321, 0.5823], ["O", 0.5841, 0.1444, 0.7023], ["O", 0.2432, 0.0377, 0.7504], ["Si", 0.9788, 0.1973, 0.5956], ["O", 0.0051, 0.3421, 0.8354], ["O", 0.3534, 0.3945, 0.4505], ["O", 0.7032, 0.1568, 0.7837], ["O", 0.8099, 0.3761, 0.9763], ["O", 0.8924, 0.9162, 0.8884], ["O", 0.843, 0.1905, 0.5823], ["Ta", 0.1324, 0.2424, 0.8487], ["Si", 0.3038, 0.2208, 0.6317], ["O", 0.5751, 0.4771, 0.7319], ["O", 0.2685, 0.8135, 0.6616], ["O", 0.2689, 0.1617, 0.5884], ["O", 0.4008, 0.983, 0.6973], ["O", 0.8249, 0.9737, 0.9619], ["Si", 0.5635, 0.597, 0.9249], ["Si", 0.7342, 0.1996, 0.8315], ["O", 0.7827, 0.0222, 0.5263], ["Si", 0.3689, 0.7117, 0.7792], ["O", 0.4935, 0.6845, 0.9551], ["O", 0.7003, 0.9146, 0.7512], ["O", 0.0518, 0.1308, 0.56], ["O", 0.4516, 0.0575, 0.8989], ["O", 0.9271, 0.9276, 0.6814], ["O", 0.9979, 0.2879, 0.9479], ["Ta", 0.4828, 0.9678, 0.5296], ["Ta", 0.113, 0.4563, 0.6274], ["O", 0.679, 0.5528, 0.9497], ["O", 0.8691, 0.4167, 0.8955], ["O", 0.4067, 0.8394, 0.5521], ["O", 0.0792, 0.1049, 0.8761], ["O", 0.6669, 0.1423, 0.63], ["O", 0.4668, 0.7487, 0.8135], ["Ta", 0.7458, 0.0563, 0.5844], ["Si", 0.5037, 0.4896, 0.7749], ["O", 0.2437, 0.3534, 0.6338], ["Ta", 0.7101, 0.5012, 0.5029], ["O", 0.4606, 0.3606, 0.7906], ["O", 0.0546, 0.7936, 0.629], ["O", 0.0287, 0.6861, 0.8053], ["O", 0.6805, 0.6276, 0.4635], ["Si", 0.9146, 0.4032, 0.9431], ["O", 0.9654, 0.9025, 0.4987], ["O", 0.0218, 0.4098, 0.4883], ["Si", 0.723, 0.708, 0.5713], ["Ta", 0.3631, 0.3694, 0.9224], ["O", 0.446, 0.2255, 0.6386], ["O", 0.7762, 0.8735, 0.4596], ["O", 0.0457, 0.0869, 0.7194], ["Ta", 0.8913, 0.7924, 0.646], ["O", 0.7677, 0.336, 0.8286], ["O", 0.058, 0.0886, 0.8002], ["O", 0.1029, 0.8777, 0.8454], ["O", 0.85, 0.1313, 0.8472], ["Ta", 0.6994, 0.0746, 0.7342], ["O", 0.989, 0.1352, 0.6419], ["O", 0.2003, 0.9412, 0.5473], ["O", 0.0064, 0.4463, 0.6725], ["O", 0.9009, 0.7508, 0.9495], ["O", 0.5921, 0.6626, 0.8811], ["Si", 0.9206, 0.6147, 0.7852], ["Si", 0.5839, 0.6849, 0.8317], ["O", 0.4288, 0.274, 0.9623], ["O", 0.5349, 0.923, 0.4773], ["O", 0.0551, 0.9174, 0.941], ["O", 0.5511, 0.4577, 0.4925], ["Si", 0.6144, 0.7289, 0.6511], ["O", 0.0209, 0.3329, 0.5963], ["O", 0.6183, 0.7568, 0.6014], ["Si", 0.3823, 0.8416, 0.6902], ["O", 0.2669, 0.9734, 0.9488], ["O", 0.4356, 0.2798, 0.8775], ["O", 0.9588, 0.529, 0.7476], ["O", 0.932, 0.6633, 0.6818], ["O", 0.0641, 0.5391, 0.5787], ["O", 0.1838, 0.6001, 0.6459], ["O", 0.1392, 0.1376, 0.9859], ["Si", 0.1845, 0.7369, 0.6298], ["O", 0.7593, 0.8003, 0.5353], ["O", 0.0858, 0.8821, 0.7643], ["O", 0.764, 0.3662, 0.4693], ["Si", 0.952, 0.065, 0.6831], ["Ta", 0.9566, 0.478, 0.5364], ["Si", 0.3229, 0.0938, 0.7136], ["Si", 0.3969, 0.951, 0.9263], ["O", 0.1218, 0.6088, 0.4602], ["O", 0.3438, 0.8576, 0.8927], ["O", 0.8212, 0.9346, 0.6097], ["O", 0.2577, 0.15, 0.6735], ["O", 0.2143, 0.3165, 0.8899], ["O", 0.629, 0.1377, 0.4571], ["O", 0.6859, 0.7812, 0.8213], ["O", 0.2507, 0.2527, 0.8067], ["O", 0.8798, 0.5912, 0.5067], ["Si", 0.8235, 0.8978, 0.5064], ["O", 0.387, 0.5721, 0.7697], ["O", 0.5898, 0.5571, 0.8082], ["O", 0.6041, 0.5874, 0.6601], ["O", 0.7322, 0.7823, 0.6715], ["O", 0.2595, 0.7623, 0.4975], ["O", 0.4803, 0.9113, 0.9641], ["Si", 0.1166, 0.7948, 0.8026], ["O", 0.1371, 0.6604, 0.9912], ["O", 0.5833, 0.027, 0.5694], ["O", 0.373, 0.0762, 0.5175], ["O", 0.1542, 0.7074, 0.9078], ["Si", 0.5778, 0.2192, 0.6566], ["Si", 0.2651, 0.8159, 0.5438], ["Si", 0.6456, 0.4766, 0.6879], ["O", 0.8715, 0.9195, 0.804], ["O", 0.3872, 0.1991, 0.7399], ["Si", 0.4894, 0.1558, 0.865], ["O", 0.3729, 0.783, 0.7361], ["O", 0.8393, 0.6921, 0.6004], ["O", 0.2659, 0.4627, 0.9564], ["O", 0.4991, 0.7933, 0.6688], ["Si", 0.1054, 0.0237, 0.7585], ["O", 0.8134, 0.4105, 0.5464], ["O", 0.6316, 0.1628, 0.8627], ["Si", 0.915, 0.8883, 0.9382], ["Ta", 0.1746, 0.8561, 0.9029], ["O", 0.2313, 0.2504, 0.5019], ["O", 0.9825, 0.5219, 0.9552], ["Si", 0.9183, 0.5319, 0.6989], ["O", 0.8301, 0.7127, 0.7663], ["Si", 0.3854, 0.2388, 0.7884], ["O", 0.4752, 0.488, 0.9136], ["O", 0.6203, 0.3522, 0.6654], ["O", 0.6301, 0.1289, 0.9815], ["Si", 0.8799, 0.41, 0.846], ["O", 0.4456, 0.1346, 0.8168], ["O", 0.1331, 0.0646, 0.4779], ["O", 0.2455, 0.7407, 0.8013], ["O", 0.8289, 0.1197, 0.7048]]}, "definitions": "The barrier for holes is the channel's valence edge less the insulator's, and that for electrons is the insulator's conduction edge less the channel's. By our own rule, the glass's valence edge passes over one filled level for every 20 anions, which in oxides usually puts it 0.2 to 0.7 eV under the highest, and with nitrogen can put it further. Its conduction edge passes over up to as many empty levels that are spread over fewer than ten atoms.", "run_times": ["r²SCAN and HSE06 on the channel's crystal in our DFT code (8 atoms): 44 s on 16 vCPUs (Intel Xeon).", "melt, quench and vibrations of the glass with PET-MAD, 6 runs (107 atoms): 2,480 to 3,565 s each on 4 vCPUs (AMD EPYC).", "r²SCAN relaxation of the glass in our DFT code, 6 runs (107 atoms): 156 to 542 s each on 16 vCPUs (Intel Xeon).", "levels of the glass in our DFT code, once with HSE06 and twice with dielectric-dependent PBE0, 6 runs (107 atoms): 221 to 719 s each on 16 vCPUs (AMD EPYC, Intel Xeon).", "melt and quench of the insulator on the channel with PET-MAD, 10 runs (230 atoms): 543 to 1,361 s each on 16 vCPUs (AMD EPYC, Intel Xeon).", "r²SCAN relaxation of the stack in our DFT code, 10 runs (230 atoms): 227 to 600 s each on 16 vCPUs (AMD EPYC, Intel Xeon)."]}